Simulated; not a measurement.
{"formula": "MnMoF5", "space_group": "C2/c", "property": "band gap and magnetic moments under pressure", "method": {"name": "r²SCAN+U (U = 1.7 eV on Mn and 2.7 eV on Mo), from cells of slightly less and more volume with the shape and atoms relaxed, at 0 K", "program": "dft", "known_error": "In our tests of r²SCAN on nine mostly stiff crystals without moments, the gap's dE/d ln V was on average 1.0 eV from the measured one and its dE/dP 7 meV per GPa, though a soft crystal's error per GPa can be many times that, and those tests say nothing of a magnet's slopes."}, "notes": ["The remaining notes are on the crystal's structure and ground state.", "The gap in r²SCAN+U may be too narrow, but a U on Mo or W can also open a gap in a crystal that is really a metal.", "r²SCAN+U can choose the wrong magnetic order, or give one to a crystal that really has none."], "caution": "Some of these results are doubtful; see the notes after them.", "structure": {"cell": {"a": 8.867, "b": 6.576, "c": 7.69, "beta": 114.87}, "sites": [["Mn", "4e", 0, 0.4735, 0.25], ["Mo", "4a", 0, 0, 0], ["F", "4e", 0, 0.1221, 0.25], ["F", "8f", 0.0219, 0.3062, 0.9603], ["F", "8f", 0.25, 0.4538, 0.3615]], "relaxed_in": "r²SCAN+U (U = 1.7 eV on Mn and 2.7 eV on Mo)", "starting_structure": "a calculated one from the Alexandria database"}, "values": {"gap_slope_with_pressure_meV_per_GPa": -7.7, "gap_slope_with_log_volume_eV": 0.51, "least_direct_gap_slope_with_log_volume_eV": -2.05, "log_moment_slope_with_log_volume": 0.06, "hydrostatic_bulk_modulus_GPa": 66.0}, "ground_state": {"method": "r²SCAN+U", "program": "dft", "energy_above_hull_meV_per_atom": 38, "band_gap_eV": 3.75, "magnetic_order": "ferrimagnetic", "kind_of_order_is_decided_in_this_method": false}, "notes_on_the_results": {"notes": ["With 2% less and more volume (steps of 0.02 in ln V), and the shape and atoms relaxed, in the same magnetic order, the pressure changes by +1.28 and −1.36 GPa, which is a bulk modulus of 66.0 GPa. Each 1% of volume changes a by 0.55%, b by 0.34% and c by 0.34%, and the angles too.", "The r²SCAN+U gap changes by −12 meV when squeezed and by +8 meV when stretched, so dE/d ln V is 0.51 eV and dE/dP is −7.7 meV per GPa.", "The least direct gap changes by +43 meV when squeezed and by −39 meV when stretched, so its dE/d ln V is −2.05 eV and its dE/dP is 31.0 meV per GPa.", "The integral of the spin density's size, which is 1.11 μB per atom, changes by −0.11% when squeezed and by +0.14% when stretched, so d ln m/d ln V is 0.06. The net moment doesn't change.", "In this method a strain lowers the structure's energy, so it is mechanically unstable, and these results are for it with its symmetry kept.", "A slope of under 1 eV in the volume is within the method's error, so even its sign is unsure.", "The remaining notes are on the crystal's structure and ground state.", "The magnetic order is undecided, since the lowest states are too close to rank with confidence.", "The gap depends on the order: in r²SCAN+U and on the same k-points, another state, with opposed spins and no net moment, has a gap that is 0.10 eV wider."]}, "run_times": {"this_property": ["r²SCAN+U relaxation in a fixed cell, 9 runs (14 atoms, 243 k-points, spin-polarised): from 22 s (2 steps) to 39 s (5 steps) on 16 vCPUs (AMD EPYC), summing to 5.0 min.", "r²SCAN+U single point with band energies, 3 runs (14 atoms, 243 k-points, spin-polarised): from 17 s (bands at 52 k-points) to 24 s (bands at 61 k-points) on 16 vCPUs (AMD EPYC), summing to 58 s.", "Together these used 95 vCPU-minutes."]}}